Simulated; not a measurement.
{"formula": "Tl2CaSnO6", "space_group": "R3", "property": "effective masses", "method": {"name": "r²SCAN without spin–orbit coupling or phonons, as the bare bands' conductivity masses, averaged over each edge's carriers at 300 K", "program": "The DFT code and BoltzTraP2 26.3.1"}, "notes": ["A carrier's mass is the harmonic mean over directions.", "The distance to the next band is the least at one k-point, among the states within 0.1 eV of the edge.", "Spin–orbit coupling on its heavy atoms can change the masses markedly.", "Coordinates of k are in the reciprocal axes of the conventional cell.", "The remaining notes are on the crystal's structure and ground state.", "The gap of an oxide of Zn, Cd, In or tetravalent Sn in r²SCAN is often half the real one."], "caution": "Some of these results are doubtful; see the notes after them.", "structure": {"cell": {"a": 5.665, "c": 14.91}, "sites": [["Tl", "3a", 0, 0, 0], ["Tl", "3a", 0, 0, 0.4964], ["Ca", "3a", 0, 0, 0.2195], ["Sn", "3a", 0, 0, 0.7118], ["O", "9b", 0.0358, 0.3355, 0.7791], ["O", "9b", 0.0542, 0.6687, 0.2866]], "relaxed_in": "r²SCAN", "starting_structure": "a calculated one from the Alexandria database"}, "values": {"electron_mass_mₑ": 0.26, "electron_masses_by_direction_mₑ": {"in the ab plane": 0.25, "along c": 0.27}, "electron_density_of_states_mass_mₑ": 0.25, "effective_density_of_conduction_states_at_300_K_per_cm3": 3.1e+18, "conduction_bottom_at": "Γ", "distance_to_the_next_conduction_band_eV": 3.13, "hole_mass_mₑ": 5.9, "hole_masses_by_direction_mₑ": {"in the ab plane": 6.2, "along c": 5.3}, "hole_density_of_states_mass_mₑ": 11, "effective_density_of_valence_states_at_300_K_per_cm3": 9.2e+20, "valence_top_at": "Γ", "distance_to_the_next_valence_band_eV": 0.0}, "ground_state": {"method": "r²SCAN", "program": "dft", "energy_above_hull_meV_per_atom": 26, "magnetic_order": "none"}, "notes_on_the_results": {"notes": ["With spin–orbit coupling the valence top is at a point near k = (0, 0, 0.25), so the holes' masses may differ from these.", "The gap of these bands, 1.04 eV, is well under HSE06's with spin–orbit coupling, 1.79, so a light band's mass is probably too light."], "on_the_method": {"known_error": "We have no test on bands as narrow as its holes', whose masses depend strongly on the functional, and whose real carriers often hop as small polarons."}}, "run_times": {"this_property": ["r²SCAN single point with band energies, 4 runs (10 atoms, 4×4×4 k-mesh): from 7 s (bands at 1 k-point) to 16 s (bands at 123 k-points) on 4 vCPUs (Intel Xeon), summing to 53 s.", "r²SCAN single point with band energies, 3 runs (10 atoms, 4×4×4 k-mesh): from 7 s (bands at 274 k-points) to 28 s (bands at 320 k-points) on 16 vCPUs, summing to 48 s.", "BoltzTraP2, band interpolation and Boltzmann transport (10 atoms, 5 bands, 519 irreducible k-points): 29 s on 4 vCPUs (Intel Xeon).", "Together these used 18 vCPU-minutes."]}}